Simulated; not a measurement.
{"formula": "La3FeO6", "space_group": "Cmc2_1", "property": "Bader charges", "method": {"name": "r²SCAN+U (U = 2.5 eV on Fe), with Bader's analysis of the density", "program": "our DFT code", "known_error": "In our tests on over 100 crystals, our DFT code's and VASP's mean charges of an element differed by 0.01 e in the median, and by about 0.3 e at most, in perchlorates, where our DFT code's match a calculation with all the electrons."}, "notes": ["A Bader charge is not an oxidation state: in a salt it's usually smaller, and in an alloy it also counts how the atoms share the space.", "Our own script averages the atoms' charges, and gives any maximum of the density on a bond between two like atoms of a non-metal or metalloid to those atoms.", "The remaining notes are on the crystal's structure and ground state.", "In our tests on oxides, the gap in r²SCAN with a U missed measured ones by 0.5 eV on average, and was about as often too wide as too narrow.", "r²SCAN+U can choose the wrong magnetic order, or give one to a crystal that really has none."], "structure": {"cell": {"a": 9.404, "b": 11.831, "c": 5.713}, "sites": [["La", "4a", 0, 0.1053, 0], ["La", "8b", 0.1937, 0.393, 0.0374], ["Fe", "4a", 0, 0.3083, 0.5729], ["O", "4a", 0, 0.2855, 0.2449], ["O", "4a", 0, 0.455, 0.7058], ["O", "8b", 0.1521, 0.2397, 0.7397], ["O", "8b", 0.1594, 0.0116, 0.2713]], "relaxed_in": "r²SCAN+U (U = 2.5 eV on Fe)", "starting_structure": "a calculated one from the Materials Project"}, "values": {"mean_charges_e": {"La": 2.14, "Fe": 1.73, "O": -1.36}, "mean_basin_volumes_Å3": {"La": 18.8, "Fe": 10.5, "O": 15.4}}, "ground_state": {"method": "r²SCAN+U", "program": "our DFT code", "energy_above_hull_meV_per_atom": 10, "magnetic_order": "ferromagnetic"}, "run_times": {"this_property": ["Our DFT code, r²SCAN+U single point with Bader charges (20 atoms, 128 k-points, spin-polarised): 48 s on 16 vCPUs (AMD EPYC)."]}}